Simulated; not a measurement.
{"formula": "Cu5P", "space_group": "Cmmm", "property": "electric field gradients and quadrupole couplings", "method": {"name": "r²SCAN", "program": "dft", "known_error": "In our tests on 74 crystals, 83 quadrupole couplings of various elements lay typically 10% from the measured ones, and within 25% four times in five, though small ones can be far off."}, "notes": ["The gradients are for atoms at rest. Vzz is the tensor's principal value of largest size. A coupling is the size of eQVzz/h, for the isotope's tabulated quadrupole moment Q (Stone, IAEA, INDC(NDS)-0833, 2021). A site's number counts its element's sites in the structure's order."], "caution": "Some of these results are doubtful; see the notes after them.", "structure": {"cell": {"a": 3.581, "b": 10.832, "c": 3.604}, "sites": [["Cu", "2a", 0, 0, 0], ["Cu", "4i", 0, 0.3318, 0], ["Cu", "4j", 0, 0.1637, 0.5], ["P", "2c", 0.5, 0, 0.5]], "relaxed_in": "r²SCAN", "starting_structure": "a calculated one from the Alexandria database"}, "values": {"sites": {"Cu1": {"Vzz_1e21_V_per_m2": -2.49, "asymmetry": 0.13, "Vzz_axis": "along b", "isotope": "63Cu", "quadrupole_coupling_size_MHz": 13.2, "highest_NQR_line_MHz": 6.63}, "Cu2": {"Vzz_1e21_V_per_m2": -1.6, "asymmetry": 0.73, "Vzz_axis": "along a", "isotope": "63Cu", "quadrupole_coupling_size_MHz": 8.5, "highest_NQR_line_MHz": 4.61}, "Cu3": {"Vzz_1e21_V_per_m2": -1.9, "asymmetry": 0.28, "Vzz_axis": "along c", "isotope": "63Cu", "quadrupole_coupling_size_MHz": 10.1, "highest_NQR_line_MHz": 5.12}, "P": {"Vzz_1e21_V_per_m2": 1.14, "asymmetry": 0.41}}}, "ground_state": {"method": "r²SCAN", "program": "dft", "energy_above_hull_meV_per_atom": 64, "magnetic_order": "none"}, "notes_on_the_results": {"notes": ["By Löwdin's projections, Cu1's d orbitals hold 9.75 electrons, and dxy + dx²−y² − (dxz + dyz)/2 − dz² is −0.04, with z along the axis of Vzz; Cu2's d orbitals hold 9.78 electrons, and dxy + dx²−y² − (dxz + dyz)/2 − dz² is −0.02, with z along the axis of Vzz; Cu3's d orbitals hold 9.78 electrons, and dxy + dx²−y² − (dxz + dyz)/2 − dz² is −0.02, with z along the axis of Vzz. These counts move charge from anions to cations, so they compare only between sites with like neighbours, and to about 0.03 electron. A positive imbalance makes Vzz more positive, but uneven p orbitals, which aren't counted, often outweigh it.", "At P, a coarser mesh of k-points may change the gradient by up to a quarter, or by 0.04 × 10²¹ V/m² where it is small."]}, "run_times": {"this_property": ["r²SCAN single point with electric field gradients (6 atoms, 5,760 k-points): 24 s on 16 vCPUs (AMD EPYC).", "r²SCAN single point with electric field gradients (6 atoms, 2,700 k-points): 35 s on 4 vCPUs (AMD EPYC).", "r²SCAN single point (6 atoms, 1,344 k-points): 28 s on 4 vCPUs (AMD EPYC).", "Together these used 11 vCPU-minutes."]}}